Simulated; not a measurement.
{"formula": "Ag3SbS3", "space_group": "R3c", "property": "infrared spectrum", "method": {"name": "r²SCAN, from the harmonic vibrations at Γ and the Born charges", "program": "dft", "known_error": "In our tests of r²SCAN on 200 measured infrared and Raman lines of 41 crystals, half of the frequencies were within 1.6% and nine in ten within 7%, soft ones worst, but no intensity was compared with a measurement."}, "notes": ["By symmetry, the optical modes are 6A1 + 13E, seen in both Raman and infrared spectra; and 7A2, seen in neither.", "Only a few kinds of bond are examined in naming a mode's motion, so it may also stretch others.", "The lines are at their harmonic, transverse frequencies. Stability away from Γ wasn't calculated. Intensities are areas, averaged over directions and for a mole of the formula as it's written. A relative one has the largest as 100, and is null where symmetry forbids the line. Brackets give the direction of the field that is absorbed. Only the main shares of the kinetic energy are given.", "The values leave out spin–orbit coupling.", "The remaining notes are on the crystal's structure and ground state.", "A real form can lie above another if it is made at high pressure or temperature. DFT can also misrank two forms, as r²SCAN puts rutile above anatase, and hcp Co above bcc.", "r²SCAN puts Cu's and Ag's filled d levels too high, so such a compound's gap is typically 0.6 to 1.1 eV too narrow, and can close."], "caution": "Some of these results are doubtful; see the notes after them.", "structure": {"cell": {"a": 10.931, "c": 9.261}, "sites": [["Ag", "18b", 0.0415, 0.4139, 0], ["Sb", "6a", 0, 0, 0.1333], ["S", "18b", 0.2135, 0.441, 0.6656]], "relaxed_in": "r²SCAN", "starting_structure": "a measured one from the Crystallography Open Database"}, "values": {"infrared_active_lines": 19, "strongest_line_cm-1": 243, "its_intensity_km_per_mol": 416, "total_intensity_km_per_mol": 1290, "highest_polar_longitudinal_frequency_cm-1": 330, "lines": [{"frequency_cm-1": 15, "symmetry": "E (⊥ c)", "relative_intensity": 3, "raman_active": true, "kinetic_energy": "Ag 89%"}, {"frequency_cm-1": 18, "symmetry": "A2", "relative_intensity": null, "raman_active": false, "kinetic_energy": "Ag 96%"}, {"frequency_cm-1": 31, "symmetry": "A1 (∥ c)", "relative_intensity": 1, "raman_active": true, "kinetic_energy": "Ag 97%"}, {"frequency_cm-1": 33, "symmetry": "E (⊥ c)", "relative_intensity": 0, "raman_active": true, "kinetic_energy": "Ag 98%"}, {"frequency_cm-1": 38, "symmetry": "E (⊥ c)", "relative_intensity": 2, "raman_active": true, "kinetic_energy": "Ag 83%"}, {"frequency_cm-1": 43, "symmetry": "A2", "relative_intensity": null, "raman_active": false, "kinetic_energy": "Ag 95%"}, {"frequency_cm-1": 45, "symmetry": "A1 (∥ c)", "relative_intensity": 1, "raman_active": true, "kinetic_energy": "Ag 82%"}, {"frequency_cm-1": 45, "symmetry": "E (⊥ c)", "relative_intensity": 2, "raman_active": true, "kinetic_energy": "Ag 84%"}, {"frequency_cm-1": 54, "symmetry": "A2", "relative_intensity": null, "raman_active": false, "kinetic_energy": "Ag 51%, Sb 28%, S 21%"}, {"frequency_cm-1": 62, "symmetry": "E (⊥ c)", "relative_intensity": 0, "raman_active": true, "kinetic_energy": "Ag 56%, Sb 28%, S 16%"}, {"frequency_cm-1": 88, "symmetry": "E (⊥ c)", "relative_intensity": 2, "raman_active": true, "kinetic_energy": "Ag 42%, Sb 34%, S 24%"}, {"frequency_cm-1": 103, "symmetry": "E (⊥ c)", "relative_intensity": 5, "raman_active": true, "kinetic_energy": "Sb 53%, Ag 26%, S 21%"}, {"frequency_cm-1": 115, "symmetry": "A1 (∥ c)", "relative_intensity": 0, "raman_active": true, "kinetic_energy": "Sb 51%, Ag 35%"}, {"frequency_cm-1": 124, "symmetry": "A2", "relative_intensity": null, "raman_active": false, "kinetic_energy": "Sb 54%, Ag 34%"}, {"frequency_cm-1": 188, "symmetry": "A1 (∥ c)", "relative_intensity": 0, "raman_active": true, "kinetic_energy": "S 95%", "motion": "stretches Ag–S"}, {"frequency_cm-1": 229, "symmetry": "E (⊥ c)", "relative_intensity": 0, "raman_active": true, "kinetic_energy": "S 96%", "motion": "stretches Ag–S"}, {"frequency_cm-1": 233, "symmetry": "E (⊥ c)", "relative_intensity": 15, "raman_active": true, "kinetic_energy": "S 91%", "motion": "stretches Ag–S"}, {"frequency_cm-1": 235, "symmetry": "A2", "relative_intensity": null, "raman_active": false, "kinetic_energy": "S 97%", "motion": "stretches Ag–S"}, {"frequency_cm-1": 243, "symmetry": "E (⊥ c)", "relative_intensity": 100, "raman_active": true, "kinetic_energy": "S 67%, Ag 19%", "motion": "stretches Ag–S"}, {"frequency_cm-1": 266, "symmetry": "A2", "relative_intensity": null, "raman_active": false, "kinetic_energy": "S 80%, Ag 20%", "motion": "stretches Ag–S"}, {"frequency_cm-1": 268, "symmetry": "A1 (∥ c)", "relative_intensity": 28, "raman_active": true, "kinetic_energy": "S 75%, Ag 24%", "motion": "stretches Ag–S"}, {"frequency_cm-1": 269, "symmetry": "E (⊥ c)", "relative_intensity": 2, "raman_active": true, "kinetic_energy": "S 78%, Ag 21%", "motion": "stretches Ag–S"}, {"frequency_cm-1": 299, "symmetry": "E (⊥ c)", "relative_intensity": 90, "raman_active": true, "kinetic_energy": "S 83%", "motion": "stretches Sb–S"}, {"frequency_cm-1": 316, "symmetry": "E (⊥ c)", "relative_intensity": 26, "raman_active": true, "kinetic_energy": "S 85%", "motion": "stretches Ag–S and Sb–S"}, {"frequency_cm-1": 319, "symmetry": "A1 (∥ c)", "relative_intensity": 33, "raman_active": true, "kinetic_energy": "S 89%", "motion": "stretches Sb–S"}, {"frequency_cm-1": 335, "symmetry": "A2", "relative_intensity": null, "raman_active": false, "kinetic_energy": "S 86%", "motion": "stretches Sb–S"}]}, "measured": ["The measured highest infrared-active phonon that isn't an LO mode is 322 cm⁻¹, seen as a shoulder, at liquid-nitrogen temperature, by infrared spectroscopy, on a powder in a CsI pellet (Soptrajanov et al., Neues Jahrbuch für Mineralogie, Abhandlungen, 1993).", "A measured frequency includes anharmonicity, which a harmonic one leaves out, and a mode that the measurement doesn't see can lie higher."], "ground_state": {"method": "r²SCAN", "program": "dft", "energy_above_hull_meV_per_atom": 9, "magnetic_order": "none"}, "notes_on_the_results": {"notes": ["The second strongest line, at 299 cm⁻¹, is 90% as strong as the strongest, so a small error could make them change places.", "The Born charges, as means over directions and each element's atoms, are 0.90 for Ag, 2.64 for Sb and −1.78 for S. A line's dipole needn't follow from the mean Born charges, since their principal values run from 0.56 to 1.12 for Ag, from 1.87 to 3.03 for Sb and from −2.88 to −1.11 for S.", "The polar mode at 15 cm⁻¹ is so soft that a small error in the forces would move it far.", "The lowest vibration at Γ, at 15 cm⁻¹, is too near zero to tell whether the crystal would distort.", "The remaining notes are on the crystal's structure and ground state.", "Its cell's c ends 6% longer than in the measured structure from which it began, which is beyond the usual error.", "The crystal lies 9 meV per atom above another structure of this formula, a measured one (COD 9009268) in space group P2_1/c."]}, "run_times": {"this_property": ["r²SCAN DFPT Γ-point phonons, permittivity and Born charges with their ground state (14 atoms, 54 k-points, further k-points of its own for the field's response): 65 s on 16 vCPUs (AMD EPYC).", "r²SCAN DFPT Γ-point phonons with their ground state (14 atoms, 176 k-points): 2.5 min on 16 vCPUs (AMD EPYC).", "Together these used 57 vCPU-minutes."]}}